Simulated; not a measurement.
{"formula": "Ca3Si5", "space_group": "Fdd2", "property": "plasma frequency and Fermi velocity", "method": {"name": "r²SCAN", "program": "The DFT code and BoltzTraP2 26.3.1", "known_error": "In our tests on 28 metals, its plasma frequencies missed the measured ones by 13% in the median and were mostly too high, most of all in the magnets Fe and FeSn, at 1.7 and 2.6 times the measured."}, "notes": ["BoltzTraP2 interpolated the bands from 790 irreducible k-points. The sums over the Fermi surface are at 300 K, without spin–orbit coupling. The plasma frequency is Drude's, unscreened. All electrons are taken to have one mean free path λ, which isn't calculated. Correlations that make electrons heavier are left out."], "caution": "Some of these results are doubtful; see the notes after them.", "values": {"plasma_frequency_eV": 1.3, "rms_fermi_velocity_1e5_m_per_s": 2.88, "resistivity_times_mean_free_path_1e-16_ohm_m2": 89.7, "lowest_plasma_frequency_eV": 0.99, "highest_plasma_frequency_eV": 1.49, "resistivity_times_mean_free_path_along_best_axis_1e-16_ohm_m2": 70.3, "resistivity_times_mean_free_path_along_worst_axis_1e-16_ohm_m2": 135}, "structure": {"cell": {"a": 5.846, "b": 17.678, "c": 13.883}, "sites": [["Ca", "8a", 0, 0, 0], ["Ca", "16b", 0.0181, 0.1694, 0.5023], ["Si", "8a", 0, 0, 0.5749], ["Si", "16b", 0.0115, 0.1633, 0.0848], ["Si", "16b", 0.0192, 0.1691, 0.9162]], "relaxed_in": "r²SCAN", "starting_structure": "a calculated one from the Alexandria database"}, "ground_state": {"method": "r²SCAN", "program": "dft", "energy_above_hull_meV_per_atom": 58, "magnetic_order": "none"}, "notes_on_the_results": {"notes": ["The plasma frequency is 1.49 eV along c, 1.37 along a and 0.99 along b, with a root mean square of 1.30. On their own k-mesh, these sums have 0.17 states per eV and atom at the Fermi level.", "The resistivity times λ is 70.3 × 10⁻¹⁶ Ω m² along c, 84.5 along a and 135 along b, with a harmonic mean of 89.7.", "In this method it has few carriers, whose number rests on a slight overlap of the bands, so these figures are only rough.", "The remaining notes are on the crystal's structure and ground state.", "Another structure of this formula, one built by analogy with a form of Yb₃Si₅, in space group P-62m, lies 15 meV per atom below the crystal."]}, "run_times": {"this_property": ["r²SCAN single point with band energies, 7 runs (16 atoms, 160 k-points): from 12 s (bands at 51 k-points) to 69 s (bands at 313 k-points) on 16 vCPUs (AMD EPYC), summing to 4.5 min.", "BoltzTraP2, band interpolation and Boltzmann transport, 4 runs (16 atoms, 5 bands): from 2 s (51 irreducible k-points) to 4 s (790 irreducible k-points) on 4 vCPUs (AMD EPYC), summing to 12 s.", "Together these used 74 vCPU-minutes."]}}